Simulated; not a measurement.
{"formula": "La2MgZnSe5", "space_group": "Cmc2_1", "property": "relaxed structure and formation energy", "method": {"name": "r²SCAN", "program": "dft", "known_error": "On compounds other than oxides and halides in our tests, it missed measured formation enthalpies by 0.06 eV per atom and volumes by 1.6% on average. Its competing phases and elements may have used one too. Put on one zero, their energies agreed within 0.13 meV per atom in nine of ten, but about one magnetic run in fifty ended in another state."}, "notes": ["A learned potential took the relaxation's first steps, and DFT finished it. No distortion of lower symmetry was looked for, except any that an order of spins or orbitals brings, so the crystal may be unstable against one.", "The hull is built from a list of measured and predicted phases of these elements, in the same method. Most of those were relaxed by a learned potential and then loosely by DFT, which in a few left the potential's cell as it was.", "A label such as La1 counts that element's sites, in the structure's order.", "Our list of phases has no other structure of this formula, so none was compared.", "The gap in r²SCAN is typically 20 to 30% too narrow, by our tests."], "structure": {"cell": {"a": 4.119, "b": 17.619, "c": 12.137}, "sites": [["La", "4a", 0, 0.1149, 0], ["La", "4a", 0, 0.1319, 0.3837], ["Mg", "4a", 0, 0.2036, 0.6749], ["Zn", "4a", 0, 0.4423, 0.2339], ["Se", "4a", 0, 0.0483, 0.63], ["Se", "4a", 0, 0.2882, 0.0246], ["Se", "4a", 0, 0.3115, 0.33], ["Se", "4a", 0, 0.3544, 0.6871], ["Se", "4a", 0, 0.4969, 0.9118]], "relaxed_in": "r²SCAN", "before_relaxation": {"source": "a calculated one from the Alexandria database", "space_group": "Cmc2_1", "cell": {"a": 4.132, "b": 17.676, "c": 12.159}, "sites": [["La", "4a", 0, 0.1148, 0], ["La", "4a", 0, 0.1318, 0.3838], ["Mg", "4a", 0, 0.2038, 0.6751], ["Zn", "4a", 0, 0.4422, 0.233], ["Se", "4a", 0, 0.0483, 0.6266], ["Se", "4a", 0, 0.2879, 0.0239], ["Se", "4a", 0, 0.3113, 0.3318], ["Se", "4a", 0, 0.3549, 0.6874], ["Se", "4a", 0, 0.4968, 0.9126]]}}, "values": {"formation_energy_eV_per_atom": -1.804, "energy_above_hull_meV_per_atom": 17, "cohesive_energy_eV_per_atom": 4.43, "band_gap_eV": 1.37, "gap_is_direct": false, "least_direct_gap_eV": 1.6, "density_g_per_cm3": 5.75, "volume_Å3_per_atom": 24.47, "magnetic_order": "none", "dimensions_of_bonding": 3, "is_polar": true, "nearest_neighbours_Å": {"Zn–Se": 2.41, "Mg–Se": 2.66, "La–Se": 3.02}, "neighbours": {"La1 and La2": "8 Se at 3.02 to 3.33 Å", "Mg": "6 Se at 2.66 to 2.80 Å [MgSe₆ octahedron, angles 84 to 97°]", "Zn": "4 Se (1 at 2.41, 2 at 2.42 and 1 at 2.58 Å) [ZnSe₄, with angles of 90, 107, 116 and 117°]", "Se1": "2 Zn at 2.42 Å (117° apart), 1 Mg at 2.79 Å and 2 La at 3.28 and 3.33 Å", "Se2": "2 Mg at 2.75 Å and 3 La (2 at 3.02 and 1 at 3.07 Å)", "Se3": "1 Zn at 2.58 Å, 2 Mg at 2.80 Å and 3 La (2 at 3.19 and 1 at 3.23 Å)", "Se4": "1 Mg at 2.66 Å and 4 La (2 at 3.11 and 2 at 3.16 Å)", "Se5": "1 Zn at 2.41 Å and 4 La (2 at 3.08 and 2 at 3.12 Å)"}, "shortest_distances_of_other_pairs_Å": {"Mg–Zn": 3.37, "La–Mg": 3.75, "La–Zn": 3.96}, "lowest_mixture_of_other_formulas": [{"formula": "La2Se3", "space_group": "Pnma", "share_of_atoms": 0.556, "formation_energy_eV_per_atom": -2.348, "structure_is_by_analogy": true}, {"formula": "MgSe", "space_group": "P6_3mc", "share_of_atoms": 0.222, "formation_energy_eV_per_atom": -1.473, "structure_is_from": "the Materials Project"}, {"formula": "ZnSe", "space_group": "F-43m", "share_of_atoms": 0.222, "formation_energy_eV_per_atom": -0.851, "structure_is_from": "the Materials Project"}], "energy_above_that_mixture_meV_per_atom": 17}, "notes_on_the_results": {"notes": ["Through its 8 Se, La1 shares faces with 3 La, edges with 3 La, 3 Mg and 2 Zn, and corners with 4 La, 3 Mg and 2 Zn. Through its 8 Se, La2 shares faces with 3 La and 1 Mg, edges with 3 La and 2 Mg, and corners with 4 La, 2 Mg and 5 Zn. Through its 6 Se, Mg shares a face with 1 La, edges with 5 La, 2 Mg and 2 Zn, and corners with 5 La. Through its 4 Se, Zn shares edges with 2 La and 2 Mg, and corners with 7 La and 2 Zn (Zn–Se–Zn 117°).", "The formation energy is relative to double hcp La, hcp Mg, hcp Zn and trigonal Se.", "The MgSe in the mixture lies 11 meV per atom below a measured form, which is in space group Fm-3m (COD 9008673).", "No moments survive from a start with parallel spins.", "The band gap is indirect, from Γ to the zone-boundary point k = (0, 1, 0). The least direct gap lies at a point near k = (0, 0.5, 0). Here k is in the reciprocal axes of the conventional cell."]}, "run_times": {"relaxation_and_ground_state": ["r²SCAN single point (18 atoms, 24 k-points, spin-polarised): 55 s on 4 vCPUs (AMD EPYC).", "r²SCAN single point (18 atoms, 120 k-points): 19 s on 16 vCPUs (AMD EPYC).", "r²SCAN relaxation (18 atoms, 24 k-points, 6 steps): 63 s on 4 vCPUs (AMD EPYC).", "r²SCAN single point with band energies (18 atoms, 24 k-points, bands at 48 k-points): 22 s on 16 vCPUs (AMD EPYC).", "r²SCAN single point with band energies (18 atoms, 24 k-points, bands at 16 k-points): 49 s on 4 vCPUs (AMD EPYC).", "Together these used 22 vCPU-minutes."]}}